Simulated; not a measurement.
{"formula": "BaZnO2", "space_group": "P3_121", "property": "point defect", "of": {"defect": "Li on Zn's site"}, "method": {"name": "HSE06 supercell at one k-point, with the atoms held where r²SCAN left them after a search in PBEsol, and corrected for its size", "program": "VASP 6.6.1, with our DFT code for the band gap and the permittivities, and pydefect 0.10.1 for the correction", "known_error": "Only two deep acceptors' levels were checked, which were 0.06 and 0.13 eV deeper than measured; it binds localised holes less deeply than our study in r²SCAN, by up to 2 eV in the widest gaps."}, "notes": ["Charges from +1 to −1 were calculated, in a supercell of 72 atoms whose images lie 10.2 Å apart. There, at one mean-value k-point, away from Γ, VASP relaxed eight defect structures with PBEsol, and then, with r²SCAN, the best at each charge that the defect held. A relaxation stops, often at its first step in the second functional, once it is predicted to gain under 4 meV more in the first or 8 meV in the second, and that gain is counted. One that runs out of steps may have up to 50 meV left. The size correction (after Kumagai and Oba) uses a static permittivity of 13.2 to 14.4 by axis.", "This Li has no valence electron left to give once the defect's charge is −1, so at +1 the further holes are on the host's atoms, some of which may have formed a new bond. Only the nearest neighbours are listed, so longer bonds may be left out.", "The remaining notes are on the crystal's structure and ground state.", "The gap in r²SCAN is typically 20 to 30% too narrow, by our tests."], "caution": "Some of these results are doubtful; see the notes after them.", "structure": {"cell": {"a": 5.88, "c": 6.729}, "sites": [["Ba", "3a", 0.3458, 0, "1/3"], ["Zn", "3b", 0.4162, 0, "5/6"], ["O", "6c", 0.1269, 0.7035, 0.9592]], "relaxed_in": "r²SCAN", "starting_structure": "a measured one from the Crystallography Open Database"}, "values": {"host_band_gap_eV": 3.94, "stable_charges": null, "transition_levels": [{"charges": "+1/-1", "above_valence_band_eV": null, "below_conduction_band_eV": null}]}, "ground_state": {"method": "r²SCAN", "program": "our DFT code", "energy_above_hull_meV_per_atom": 0, "magnetic_order": "none"}, "notes_on_the_results": {"notes": ["VASP then ran HSE06 on three of the defect's structures and on the perfect cell, with the atoms held. Those are the states that were stable in r²SCAN or might become so, and the hybrid hasn't tested any other charge. The valence-band top is the perfect cell's highest level, moved by r²SCAN's step from its k-point to the true top, and the gap of 3.9 eV is HSE06's by our DFT code.", "As the Fermi level rises through the gap, the defect's charge seems to go from +1 to −1. (+1/−1) isn't settled: at a charge of 0, the study in r²SCAN, with self-interaction taken out, traps its hole, and the hybrid binds it less than that study does, and by under 0.6 eV if at all, on a structure from that study. Whatever that state's energy, the charges +1 and −1 cross 0.50 eV above the valence-band top and 3.43 eV below the conduction-band bottom, so the acceptor level is at least that deep. The charge of +1 may not be stable at all, since the state at a charge of 0 may lie lower.", "Counting from the valence-band top, the study from r²SCAN's energies, in the same gap, has (+1/0) unsettled at 0.00 eV; (0/−1) at 0.82 eV. That study's energy at a charge of 0 isn't plain r²SCAN's, whose self-interaction tends to spread a carrier. The trapped hole's energy is taken from its orbital, as calculated in the same structure without that carrier.", "At a charge of −1, it has 4 O at 1.92 to 2.03 Å, where Zn had 4 O at 1.92 to 2.02 Å. At a charge of +1, it has 4 O at 1.82 to 1.94 Å, where Zn had 4 O at 1.92 to 2.02 Å, and lies 0.3 Å off the site, and one O atom has moved 1.2 Å off its site.", "At a charge of +1, HSE06 leaves a force of 0.8 eV/Å, net of any in the perfect cell, on an atom, so that state might gain up to some tenths of an eV by relaxing. With self-interaction taken out, the study in r²SCAN traps a hole 0.82 eV from the valence-band top, at a charge of 0. Methods can differ by half an eV or more on such a carrier, even on one structure.", "These further numbers aren't settled. A state at a charge of 0 isn't counted, since a carrier is bound less than in r²SCAN with its self-interaction taken out. If it is counted, then by HSE06's own states, at +1, 0 and −1, the metastable (0/−1) lies 0.44 eV above the valence-band top.", "HSE06 often makes so wide a gap too narrow, by a few tenths of an eV or, in the widest, by over 2 eV, so levels may lie further from one edge or both than is given, and one just inside the true gap may be missed."]}, "run_times": {"this_property": ["Our DFT code, r²SCAN single point (12 atoms, 4×4×4 k-mesh): 11 s on 4 vCPUs (Intel Xeon Platinum 8488C).", "Our DFT code, HSE06 single point with band energies (12 atoms, 4×4×4 k-mesh, bands at 1 k-point): 26 s on 16 vCPUs (AMD EPYC).", "Our DFT code, r²SCAN single point with band energies (12 atoms, 5×5×5 k-mesh, bands at 4 k-points): 8 s on 4 vCPUs (AMD EPYC 9R45).", "Our DFT code, r²SCAN DFPT Γ-point phonons, permittivity and Born charges with their ground state (12 atoms, 100 k-points, 100-point k-mesh for the density and further k-points of its own for the field's response): 86 s on 4 vCPUs (AMD EPYC 9R45).", "pydefect, finite-size charge corrections, 16 runs: 2 to 7 s each on 4 vCPUs, summing to 49 s.", "Its runs, timed or not, include those on the perfect crystal, and the semilocal search for the defect's structures."]}}